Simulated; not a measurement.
{"formula": "Ca5Zn4", "space_group": "C2/m", "property": "surface energy and work function", "of": {"face": "(0 1 0)", "termination": "Ca5Zn4, with Ca5Zn4 at 2.30 Å beneath it as cut"}, "method": {"name": "r²SCAN on a slab", "program": "dft", "known_error": "In our r²SCAN tests, work functions were 0.2 eV too low on average and up to 0.7 (37 faces of 16 crystals), and five elements' mean surface energies within 21% of measurement; compounds' are untested."}, "notes": ["The surface stress is rough: in our test on one face of a metal, it went from 0.8 to 1.9 N/m with the mesh and the thickness.", "The cut breaks 22.1 Ca–Zn (3.09 to 3.33 Å) and 9.2 Ca–Ca (3.61 to 3.96 Å) bonds per nm², for the two new faces together.", "The slab is bare and stoichiometric. A learned potential (PET-OMat) chose its cut and starting positions, from which r²SCAN relaxed it. A reconstruction may have been missed, and no other thickness was tried."], "structure": {"cell": {"a": 11.011, "b": 4.602, "c": 10.509, "beta": 110.42}, "sites": [["Ca", "2a", 0, 0, 0], ["Ca", "4i", 0.1086, 0, 0.3953], ["Ca", "4i", 0.2449, 0, 0.8222], ["Zn", "4i", 0.4019, 0, 0.39], ["Zn", "4i", 0.4488, 0, 0.1706]], "relaxed_in": "r²SCAN", "starting_structure": "a calculated one from the Alexandria database", "slab": {"atoms": 45, "thickness_A": 11.5, "surface_cell": {"a": 10.51, "b": 11.01, "gamma": 110.4}}}, "values": {"surface_energy_J_per_m2": 0.7, "work_function_eV": 3.03, "tensile_surface_stress_averaged_over_directions_N_per_m": 0.4, "outer_atoms_move_out_from_slab_middle_A": {"Ca": {"least": -0.26, "greatest": 0.2}, "Zn": -0.24}}, "ground_state": {"method": "r²SCAN", "program": "dft", "energy_above_hull_meV_per_atom": 23, "magnetic_order": "none"}, "run_times": {"this_property": ["The learned potential PET-OMat, first guess at the structure, which DFT may not use (9 atoms): 11 s on 4 vCPUs (AMD EPYC).", "The learned potential PET-OMat, screening and relaxations of candidate slabs, 3 runs (at most 112 atoms): from 36 s (1 face) to 4.4 min (15 faces) on 16 vCPUs, summing to 5.6 min.", "r²SCAN relaxation in a fixed cell, 4 runs (cell with vacuum, 4 steps): from 30 s (18 atoms, 64 k-points) to 60 s (36 atoms, 32 k-points) on 16 vCPUs (AMD EPYC), summing to 2.9 min.", "r²SCAN single point, 8 runs: from 27 s (9 atoms, 1,008 k-points) to 2.3 min (36 atoms, 60 k-points, cell with vacuum) on 16 vCPUs, summing to 8.0 min.", "Together these used 4.4 vCPU-hours.", "These runs were for 4 cuts of its faces together."]}}